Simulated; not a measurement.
{"formula": "AgCuZnSnSe4", "space_group": "I-4", "property": "refractive index and optical absorption", "method": {"name": "r²SCAN+rVV10 by independent particles, moved to HSE06's gap, without excitons, local fields, phonons or spin–orbit coupling", "program": "dft"}, "notes": ["The remaining notes are on the crystal's structure and ground state.", "The ground state's two gaps alone don't show whether spin–orbit coupling has inverted the bands.", "r²SCAN+rVV10 puts Cu's and Ag's filled d levels too high, so such a compound's gap is typically 0.6 to 1.1 eV too narrow, and can close."], "caution": "Some of these results are doubtful; see the notes after them.", "values": {"refractive_index_at_589_nm": null, "onset_of_direct_absorption_at_1_per_μm_eV": null}, "structure": {"cell": {"a": 5.806, "c": 11.521}, "sites": [["Ag", "2a", 0, 0, 0], ["Cu", "2c", 0, 0.5, 0.25], ["Zn", "2b", 0, 0, 0.5], ["Sn", "2d", 0, 0.5, 0.75], ["Se", "8g", 0.2257, 0.2497, 0.3726]], "relaxed_in": "r²SCAN+rVV10", "starting_structure": "a calculated one from the Open Quantum Materials Database"}, "ground_state": {"method": "r²SCAN+rVV10", "program": "dft", "energy_above_hull_meV_per_atom": 21, "magnetic_order": "none"}, "notes_on_the_results": {"notes": ["The unshifted direct gap is under 0.15 eV. The dipoles grow as one over that gap, and a shift doesn't shrink them, so the absorption near the edge can be far too high. So none of the figures in these notes is given as a value.", "Optical spectrum by independent particles, in the DFT code with r²SCAN+rVV10, without excitons, local fields, phonons or spin–orbit coupling. Every transition is moved up by 0.68 eV, which makes the least direct gap 0.79 eV, as in HSE06. That is also its band gap.", "The transition across r²SCAN+rVV10's least direct gap, at Γ, is allowed: its Kane energy 2|p|²/m is 1.7 eV, as a mean over polarisations (0.00 across c and 5.0 along c). Another strong one lies only 0.08 eV higher, and isn't counted.", "Averaged over polarisations, absorption reaches 1 per μm (10⁴ cm⁻¹) at 0.82 eV, which is 0.04 eV above the band gap of 0.79 eV, and 10 per μm at 1.76 eV. At 589 nm (2.10 eV) it is 32 per μm.", "Some polarisation reaches 1 per μm at 0.79 eV, and at 0.87 eV all of them do, a spread of 0.08 eV. By axis, it is first reached at 0.87 eV across c and 0.79 eV along c.", "Up to 8 eV, the mean ε₂ has peaks of 10 at 2.2 eV, 7.7 at 5.2 eV and 9.2 at 6.8 eV.", "With the ions held, the mean permittivity is 9.66 in the static limit, for a long-wave index of 3.11 and a birefringence of 0.073. At 589 nm the mean refractive index is 3.80 (4.02 across c and 3.35 along c), with a birefringence of 0.665. That photon's energy lies above the direct gap, so the index there is the real part of a complex one, and can change fast with the wavelength. The mean index doesn't rise from 656 nm to 486, where it is 3.51 and 2.29, so it has no Abbe number.", "Sunlight (AM1.5G) offers 55.4 mA/cm² above the band gap of 0.79 eV, of which a film 500 nm thick on a mirror, with no reflection at its front, absorbs 53.6. With only the radiative loss of a perfect absorber with that gap, the film's efficiency would be 24.8%.", "The shift exceeds the gap that it corrects, so the strength of the absorption near the edge is uncertain."], "on_the_method": {"known_error": "Our tests don't cover a spectrum that fails its checks."}}, "run_times": {"this_property": ["HSE06 single point with band energies, 2 runs (8 atoms, 75 k-points): 33 s (bands at 1 k-point) and 51 s (bands at 3 k-points) on 16 vCPUs (AMD EPYC).", "HSE06 single point (8 atoms, 75 k-points): 88 s on 16 vCPUs (Intel Xeon).", "r²SCAN+rVV10 single point with independent-particle optics, 2 runs (8 atoms, 200 k-points): 36 s (1 k-point for the optics, 11 empty bands) and 7.4 min (37 empty bands) on 4 vCPUs (AMD EPYC).", "Together these used 78 vCPU-minutes."]}}